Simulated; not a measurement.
{"formula": "CrVO2Cl2", "space_group": "Pmm2", "property": "band gap", "method": {"name": "HSE06, without phonons or spin–orbit coupling", "program": "dft", "known_error": "In our tests on 44 magnetic insulators of 3d metals, HSE06 missed the measured gap, mostly an edge of absorption, by 0.7 eV on average, and was usually too wide."}, "notes": ["The least direct gap is taken within one spin.", "Whether the gap is direct is judged in the zone of the magnetic cell, which is twice as large as the crystal's primitive cell and folds its bands.", "Excitations within a partly filled d shell can absorb light far below this gap.", "The remaining notes are on the crystal's structure and ground state.", "r²SCAN+U+rVV10 can choose the wrong magnetic order, or give one to a crystal that really has none."], "values": {"band_gap_eV": 3.01, "gap_type": "indirect", "least_direct_gap_eV": 3.18, "sizes_of_the_largest_moments_within_atomic_spheres_μB": {"Cr": 2.46, "V": 1.53}}, "structure": {"cell": {"a": 3.241, "b": 3.821, "c": 7.796}, "sites": [["Cr", "1a", 0, 0, 0], ["V", "1d", 0.5, 0.5, 0.2243], ["O", "1b", 0, 0.5, 0.0573], ["O", "1c", 0.5, 0, 0.1591], ["Cl", "1b", 0, 0.5, 0.4451], ["Cl", "1c", 0.5, 0, 0.7851]], "relaxed_in": "r²SCAN+U+rVV10 (U = 1 eV on Cr and 1 eV on V)", "starting_structure": "a calculated one from the Open Quantum Materials Database"}, "ground_state": {"method": "r²SCAN+U+rVV10", "program": "dft", "energy_above_hull_meV_per_atom": 20, "band_gap_eV": 1.56, "magnetic_order": "ferrimagnetic"}, "notes_on_the_results": {"notes": ["Both edges belong to the majority spin."]}, "run_times": {"this_property": ["HSE06 single point with band energies (12 atoms, 32 k-points, bands at 2 k-points, spin-polarised): 26 s on 16 vCPUs (AMD EPYC)."]}}